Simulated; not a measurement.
{"formula": "MgNbRuGa", "space_group": "F-43m", "property": "band gap", "method": {"name": "HSE06, without phonons or spin–orbit coupling, but for the values that name the coupling", "program": "dft", "known_error": "In our tests on 13 compounds of Ru, Rh or Os without moments, to which it gave under 2.3 eV, HSE06's gap was always wider than the measured one, by 0.35 eV on average."}, "structure": {"cell": {"a": 6.258}, "sites": [["Mg", "4a", 0, 0, 0], ["Nb", "4c", 0.25, 0.25, 0.25], ["Ru", "4b", 0.5, 0.5, 0.5], ["Ga", "4d", 0.75, 0.75, 0.75]], "relaxed_in": "r²SCAN", "starting_structure": "a calculated one from the Open Quantum Materials Database"}, "values": {"band_gap_eV": 1.01, "gap_type": "indirect", "valence_top_at": "L", "conduction_bottom_at": "X", "least_direct_gap_eV": 1.6, "least_direct_gap_at": "L", "band_gap_with_spin_orbit_eV": 1.0}, "ground_state": {"method": "r²SCAN", "program": "dft", "energy_above_hull_meV_per_atom": 102, "band_gap_eV": 0.68, "magnetic_order": "none"}, "notes_on_the_results": {"notes": ["The gap with spin–orbit coupling is HSE06's, less the 0.01 eV that the coupling takes from the gap in r²SCAN on this structure."]}, "run_times": {"this_property": ["HSE06 single point with band energies (4 atoms, 6×6×6 k-mesh, bands at 2 k-points): 8 s on 16 vCPUs (AMD EPYC).", "r²SCAN+SOC single point with band energies (4 atoms, 6×6×6 k-mesh, with a search for the band edges over many further k-points): 10 s on 4 vCPUs (AMD EPYC).", "Together these used 2.8 vCPU-minutes.", "Of these, the runs added for a study of the band edges with spin–orbit coupling (methods run: r²SCAN+SOC) used 40 vCPU-seconds.", "A calculation may also rest on runs that weren't added for it."]}}